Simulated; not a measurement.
{"formula": "Li4NbO4", "space_group": "I4/m", "property": "surface energy and work function", "of": {"face": "(0 0 1)", "termination": "Li4NbO4, with Li4NbO4 at 1.63 Å beneath it as cut"}, "method": {"name": "r²SCAN on a slab", "program": "dft", "known_error": "In our r²SCAN tests, work functions were 0.2 eV too low on average and up to 0.7 (37 faces of 16 crystals), and five elements' mean surface energies within 21% of measurement; compounds' are untested."}, "notes": ["The surface stress is rough: in our test on one face of a metal, it went from 0.8 to 1.9 N/m with the mesh and the thickness.", "The cut breaks 13.7 Li–O (1.92 Å) and 3.4 Nb–Nb (3.27 Å) bonds per nm², for the two new faces together.", "The slab is bare and stoichiometric. A learned potential (PET-OMat) chose its cut and starting positions, from which r²SCAN relaxed it. A reconstruction may have been missed, and no other thickness was tried."], "structure": {"cell": {"a": 7.634, "c": 3.266}, "sites": [["Li", "8h", 0.1573, 0.3345, 0], ["Nb", "2a", 0, 0, 0], ["O", "8h", 0.0797, 0.7587, 0]], "relaxed_in": "r²SCAN", "starting_structure": "a calculated one from the Alexandria database", "slab": {"atoms": 63, "thickness_A": 11.4, "surface_cell": {"a": 7.63, "b": 7.63, "gamma": 90.0}}}, "values": {"surface_energy_J_per_m2": 0.6, "work_function_eV": 3.72, "tensile_surface_stress_averaged_over_directions_N_per_m": 0.8, "outer_atoms_move_out_from_slab_middle_A": {"Nb": -0.04, "O": 0.07, "Li": 0.0}}, "ground_state": {"method": "r²SCAN", "program": "dft", "energy_above_hull_meV_per_atom": 106, "magnetic_order": "none"}, "run_times": {"this_property": ["The learned potential PET-OMat, first guess at the structure, which DFT may not use (9 atoms): 8 s on 4 vCPUs (Intel Xeon).", "The learned potential PET-OMat, screening and relaxations of candidate slabs, 4 runs (at most 112 atoms): from 38 s (1 face) to 6.5 min (15 faces) on 16 vCPUs, summing to 10 min.", "r²SCAN relaxation in a fixed cell, 3 runs (cell with vacuum): from 26 s (63 atoms, 25 k-points, 6 steps) to 1.9 min (45 atoms, 35 k-points, 7 steps) on 16 vCPUs (Intel Xeon), summing to 2.9 min.", "r²SCAN single point, 5 runs: from 20 s (63 atoms, 64 k-points, cell with vacuum) to 2.8 min (45 atoms, 80 k-points, cell with vacuum) on 16 vCPUs, summing to 5.1 min.", "r²SCAN single point (9 atoms, 2,560 k-points): 13 s on 4 vCPUs (Intel Xeon 6975P-C).", "Together these used 4.8 vCPU-hours.", "These runs were for 3 cuts of its faces together."]}}